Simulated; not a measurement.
{"formula": "YIrSi2", "space_group": "Immm", "property": "orbital make-up of the electronic states", "method": {"name": "r²SCAN, with Löwdin's projections of the states", "program": "our DFT code", "known_error": "In our tests on 61 crystals, our DFT code and VASP agreed within 0.05 eV on a centre and 1 point on a share nine times in ten, but another choice of orbitals often changes a share by 10 to 60% of itself, and typically moves a centre by 0.1 eV, or by 0.3 for an early metal's d and 0.7 for a metal's p."}, "notes": ["Our DFT code projects the states on free atoms' orbitals, made orthogonal by Löwdin's method, and our own script averages over energy, so counts and shares are approximate.", "A shell's centre is the mean energy of the middle 80% of its filled states, over all its element's atoms, and its marks are the means around their 10% and 90% points. Its count includes its share of the bonds, so a formally empty shell has one too.", "Energies are from the Fermi level, and states are counted down to −12 eV, or −17 for Y 4d and Si 3p. A shell may have gaps between its marks, so its centre is a mean and needn't be a level. Weight in a distant band can pull a mark far out, and the centre too.", "Densities of states are of both spins, and are converged to about 5%, except beside narrow peaks and in dips. Those at the Fermi level are averaged over about 0.1 eV, so beside a steep edge they take in its tail.", "The rest of the states lies in shells that aren't named, such as most elements' outer s, or in no orbital, as between the atoms. Most metals' empty p shells aren't projected on, so their neighbours' counts and shares take in part of that weight.", "The d shell of Y is wide enough to take in part of the neighbours' states, so its weight in the filled states and at the Fermi level can be too high.", "These states are calculated without spin–orbit coupling, which would split Ir 5d."], "structure": {"cell": {"a": 4.182, "b": 8.602, "c": 15.744}, "sites": [["Y", "4g", 0, 0.2431, 0], ["Y", "4i", 0, 0, 0.2058], ["Ir", "8l", 0, 0.2474, 0.3545], ["Si", "4i", 0, 0, 0.4226], ["Si", "4j", 0.5, 0, 0.0752], ["Si", "8l", 0, 0.3452, 0.201]], "relaxed_in": "r²SCAN", "starting_structure": "a calculated one, made by putting other elements into a structure from the Materials Project or the Crystallography Open Database and relaxing it with the learned potential PET-OMat"}, "values": {"filled_shells": {"Y 4d": {"electrons_per_atom": 2.2, "centre_eV": -2.97, "lower_mark_eV": -8.3, "upper_mark_eV": -0.5}, "Ir 5d": {"electrons_per_atom": 8.1, "centre_eV": -3.48, "lower_mark_eV": -5.7, "upper_mark_eV": -1.5}, "Si 3p": {"electrons_per_atom": 2.8, "centre_eV": -3.58, "lower_mark_eV": -7.2, "upper_mark_eV": -0.9}}, "states_at_the_fermi_level_per_eV_per_atom": 0.33, "mean_states_per_eV_per_atom_in_ranges_from_the_fermi_level": {"−1.5 to 0 eV": 0.51, "−0.3 to 0 eV": 0.3, "0 to 0.3 eV": 0.32, "0 to 1.5 eV": 0.27}, "shares_at_the_fermi_level_percent": {"Y 4d": 33, "Si 3p": 32, "Ir 5d": 23, "the rest": 11}, "states_at_the_fermi_level_per_eV_per_atom_of_its_element": {"Y 4d": 0.43, "Ir 5d": 0.3, "Si 3p": 0.21}}, "ground_state": {"method": "r²SCAN", "program": "our DFT code", "energy_above_hull_meV_per_atom": 18, "magnetic_order": "none"}, "notes_on_the_results": {"notes": ["Within 1.5 eV of the Fermi level the density of states, per eV and atom and averaged over about 0.1 eV, is highest (0.69) at −0.80 eV. Within 1.5 eV of the Fermi level it is lowest (0.20) at +1.40 eV.", "The remaining notes are on the crystal's structure and ground state.", "An estimate puts this formula's other structure higher. It rests on a stored DFT result in ABINIT's r²SCAN, shifted by a fit to the scale of our DFT code's r²SCAN. Only the shift depends on a structure that a learned potential relaxed."]}, "run_times": {"this_property": ["Our DFT code, r²SCAN single point with density of states (16 atoms, 9×9×9 k-mesh, 16×16×16 k-mesh for the density of states): 1.9 min on 16 vCPUs (AMD EPYC)."]}}